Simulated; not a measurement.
{"formula": "Rb2PaAt6", "space_group": "Fm-3m", "property": "band gap", "method": {"name": "HSE06, without phonons or spin–orbit coupling", "program": "dft", "known_error": "We have no test on such magnets, and in our tests on four magnetic dioxides of actinides HSE06 missed the measured gap by 0.3 eV on average."}, "notes": ["Whether the gap is direct is judged in the zone of the magnetic cell, which is twice as large as the crystal's primitive cell and folds its bands.", "Spin–orbit coupling, which is left out, splits a partly filled f shell, and may change this gap markedly.", "The remaining notes are on the crystal's structure and ground state.", "Nearly all the compounds of At from which the hull is built are copies of like elements' compounds, so a missing competing phase is likelier than usual.", "Few compounds of Pa have been made, so a missing competing phase is likelier than usual.", "Spin–orbit coupling, left out unless a result names it, is strong in At. In our r²SCAN tests it raised four astatides' formation energies by 0.2 eV per At atom, lowered KAtF₄'s by as much, and narrowed the astatides' gaps by up to 0.9 eV.", "A partly filled 5f shell has several states in r²SCAN, and a calculation can end in one that is up to 0.1 eV per atom above the lowest, with another gap and another ranking of the magnetic orders.", "r²SCAN+rVV10 can choose the wrong magnetic order, or give one to a crystal that really has none."], "caution": "The crystal's structure or ground state is in some doubt; see the notes after the results.", "structure": {"cell": {"a": 12.08}, "sites": [["Rb", "8c", 0.25, 0.25, 0.25], ["Pa", "4a", 0, 0, 0], ["At", "24e", 0.2574, 0, 0]], "relaxed_in": "r²SCAN+rVV10", "starting_structure": "a guess, made by putting other elements into another crystal's structure, with its cell estimated from like compounds, by learned potentials and a fit to DFT's volumes"}, "values": {"band_gap_eV": 3.13, "gap_type": "indirect", "least_direct_gap_eV": 3.17, "band_gap_with_spin_orbit_eV": null}, "ground_state": {"method": "r²SCAN+rVV10", "program": "dft", "energy_above_hull_meV_per_atom": 0, "band_gap_eV": 1.11, "band_gap_with_spin_orbit_eV": 0.92, "magnetic_order": "antiferromagnetic"}, "notes_on_the_results": {"notes": ["HSE06 with spin–orbit coupling isn't set up here for magnets. The change that the coupling makes in r²SCAN+rVV10 would leave a gap of 2.94 eV, but what it does to this partly filled shell there needn't hold in HSE06.", "The remaining notes are on the crystal's structure and ground state.", "The ground state's moments on protactinium are the spins alone, without the orbital moments that spin–orbit coupling brings. The real moments on protactinium, and their order, may be quite different, or they may vanish.", "The spins lie 8.5 Å or more apart and hardly couple, so they would be paramagnetic at all but the lowest temperatures.", "The ground state's band edges weren't searched for again with spin–orbit coupling, so its gap with that may be too wide."]}, "run_times": {"this_property": ["HSE06 single point with band energies, 2 runs (18 atoms, 8 k-points, bands at 3 k-points, spin-polarised): 4.7 to 7.2 min each on 32 vCPUs (Intel Xeon).", "PBEsol+U single point, 2 runs (18 atoms, 4 k-points, spin-polarised): 21 to 30 s each on 4 vCPUs (Intel Xeon).", "PBEsol+U search for the lowest filling of the orbitals (18 atoms, 4 k-points, spin-polarised, light settings): 27 s on 4 vCPUs (Intel Xeon).", "Together these used 6.4 vCPU-hours."]}}